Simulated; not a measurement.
{"material": "amorphous SiO₂/largely crystalline HfO₂ with an oxide layer of 50% Ge and 50% Ra", "family": "dipole layers between amorphous silica and largely crystalline hafnia", "design": {"dopant": "Ra", "codopant": "Ge", "share": 50}, "added_cations_1e14_per_cm2": {"Ge": 3.63, "Ra": 3.63}, "method": "Learned potentials made this structure. NEP89 quenched the two films, and PET-MAD relaxed them, and then, with every mass set to 25 u, melted the middle of the stack at 5000 K, held it at 3200 K for 4.5 ps, cooled it to 1400 K in 9 ps and then to 100 K, and relaxed it. r²SCAN at 500 eV (PAW, Γ point, dipole correction) then relaxed it for up to 12 steps, towards 0.12 eV/Å. Atoms tagged 0 stayed where the potentials put them, and those tagged 2 moved as one body. The undoped stacks' and crystalline oxides' values were calculated beforehand in the DFT code, with the same PAW files. A threshold shift is the vacuum step of a blank, which is the same stack with a layer of HfO₂, less this stack's.", "check_against_measurements": "This method missed its check: for six elements, differences between mean shifts were 0.32 V off, where 0.25 was allowed and predicting no change gives 0.44. That supports a large change's direction, and not its size. The other quantities are unchecked. No measured shift was compared for Ge. No measured shift was compared for Ra.", "limits": "There is no silicon channel, gate metal or fixed charge, and the layer was put at the interface by hand. The potentials have no explicit long-range electrostatics. PET-MAD's energies favour large dipoles more than r²SCAN's do, so it probably exaggerates differences between layers. The slab's free faces can set its gap. The melt's height is fixed by an assumed volume for each oxide, which the added thickness mostly repeats.", "note": "This is one small glass. Its step scatters from glass to glass by 0.6 to 1.2 V, depending on the layer, so only the mean of many is a prediction. A state's shares are as the DFT code divides it among the atoms, and another division would give other shares.", "zero_of_the_shifts": "The blank only adds HfO₂ to HfO₂, which should shift nothing, yet its vacuum step lies 0.26 ± 0.05 V from that of the stack with no layer, for an unknown cause. So the zero of these shifts is unsure by about that much, and those from the blank were mostly more negative than the measured ones.", "threshold_shift_of_all_cells_V": {"mean": -0.895, "standard_error": 0.082, "cells": 118, "mean_from_the_stack_with_no_layer": -0.644}, "r2SCAN": {"vacuum_step_hafnia_less_silica_eV": 0.277, "slab_gap_eV": 3.359, "highest_filled_state_shares": {"O": 0.95, "Si": 0.0, "Hf": 0.05, "Ge": 0.0, "Ra": 0.0}, "lowest_empty_state_shares": {"O": 0.62, "Si": 0.07, "Hf": 0.07, "Ge": 0.2, "Ra": 0.03}, "threshold_shift_V": -1.253, "largest_force_left_eV_per_angstrom": 0.239, "dopants": {"Ge": {"effective_coordination_number": 4.15, "oxygen_bond_angstrom": 1.777, "share_of_its_oxygens_on_Si": 0.21, "share_of_its_oxygens_on_Hf": 0.64}, "Ra": {"effective_coordination_number": 7.17, "oxygen_bond_angstrom": 2.849, "share_of_its_oxygens_on_Si": 0.07, "share_of_its_oxygens_on_Hf": 0.93}}, "Si_O_Si_bridges": 46, "oxygens_on_one_Si": 4, "O_O_bonds": 0}, "structure_from_the_learned_potentials": {"cell_angstrom": [10.5, 10.5, 30.0], "elements": "O O O O O O Si O Si Si Si O O O O O Si Si Si O O O O O O Si Si Si O O O Si O O O O Si O O O O Si O O O O Si Si O O Si Si O O Si O O O O O Si Si Si Si O O O Si O O O Si O O Hf O O Hf O Hf O O O Hf O Hf O O O O Hf O Hf Hf Hf Hf O O O O O O Hf O O O Hf O Hf O O O O Hf O O Hf Hf O O O Hf O O Hf O Hf O O O Hf Hf O O O Hf Hf O O O O Hf O O O Ge O O O O Ra O O Ra Ra Ra O O Ge Ge O O Ge O", "tags": "10111001101101000101001001100010000101111001000010001111001111100101010121112212222122111221211121121122211112112222121221122112211122122111222111111111111111111111", "positions_angstrom": [[7.651, 2.588, 10.009], [5.072, 6.774, 6.701], [5.832, 5.782, 9.9], [7.92, 4.395, 11.874], [1.483, 5.534, 13.113], [7.881, 7.636, 6.364], [1.552, 8.604, 6.707], [5.837, 8.218, 11.167], [4.29, 5.295, 9.971], [4.148, 9.952, 6.539], [8.362, 0.207, 11.87], [3.749, 6.224, 11.23], [2.979, 3.093, 6.608], [3.477, 1.984, 12.561], [3.766, 5.393, 8.431], [9.77, 1.144, 8.796], [4.413, 2.364, 6.84], [5.854, 9.071, 12.562], [8.202, 1.289, 9.2], [4.108, 3.779, 10.551], [1.189, 4.68, 8.19], [5.832, 3.13, 6.532], [1.91, 10.447, 12.415], [2.469, 7.542, 7.571], [9.342, 5.638, 5.643], [0.778, 6.485, 11.966], [3.417, 0.46, 12.057], [9.357, 4.074, 6.09], [6.7, 7.83, 8.556], [0.802, 9.751, 7.57], [1.091, 6.324, 10.348], [0.252, 5.694, 9.051], [4.373, 0.968, 5.992], [9.897, 6.681, 8.051], [2.63, 5.498, 6.108], [8.002, 6.869, 10.618], [3.447, 0.871, 8.993], [8.338, 1.768, 12.347], [0.7, 9.791, 10.127], [5.916, 2.765, 12.127], [1.002, 8.074, 12.263], [7.42, 2.819, 6.812], [1.883, 1.278, 8.81], [3.905, 4.413, 13.099], [0.444, 3.66, 6.002], [4.423, 2.023, 8.428], [1.805, 4.212, 6.733], [0.62, 0.262, 8.809], [7.208, 9.931, 12.622], [3.784, 10.035, 8.132], [9.432, 7.019, 6.511], [6.34, 7.835, 6.978], [4.519, 9.992, 12.692], [9.606, 4.879, 9.901], [6.545, 7.232, 10.054], [9.732, 6.139, 12.252], [8.34, 2.939, 5.404], [7.462, 1.465, 7.745], [5.892, 5.921, 13.056], [3.744, 0.471, 10.5], [4.365, 3.245, 12.079], [8.76, 5.538, 11.112], [4.294, 5.986, 12.771], [3.541, 6.37, 7.156], [8.438, 3.956, 7.488], [8.021, 0.066, 10.271], [2.795, 9.296, 5.834], [7.429, 2.899, 11.58], [5.598, 9.187, 6.414], [9.812, 10.094, 12.318], [0.24, 7.899, 5.967], [0.736, 9.569, 11.705], [7.818, 3.142, 22.578], [1.648, 1.619, 19.943], [3.972, 6.753, 19.999], [2.674, 8.152, 16.037], [7.818, 10.144, 22.579], [3.98, 1.389, 23.075], [3.972, 6.097, 18.02], [1.314, 6.638, 24.17], [7.862, 1.391, 24.535], [10.346, 6.64, 22.777], [10.345, 3.14, 22.779], [8.231, 3.126, 20.45], [2.609, 4.888, 24.547], [1.315, 3.138, 24.171], [2.876, 5.424, 15.676], [8.988, 10.319, 18.629], [0.795, 9.679, 19.722], [7.862, 4.89, 24.534], [6.569, 3.137, 24.165], [1.982, 6.808, 19.236], [9.232, 4.889, 23.063], [5.086, 3.116, 20.326], [4.179, 4.43, 17.013], [9.738, 8.552, 19.033], [0.168, 1.388, 24.591], [4.801, 3.195, 18.41], [9.018, 6.377, 18.788], [5.422, 1.387, 24.596], [6.679, 1.961, 20.017], [8.077, 7.464, 15.159], [1.315, 10.137, 24.171], [0.168, 4.89, 24.593], [2.568, 6.642, 22.589], [9.35, 2.904, 18.786], [10.36, 1.15, 19.221], [3.512, 10.16, 18.514], [6.951, 9.125, 15.997], [10.344, 10.138, 22.78], [6.022, 0.282, 17.394], [4.104, 1.36, 20.928], [5.093, 10.138, 22.784], [6.568, 6.637, 24.164], [2.609, 1.392, 24.548], [5.421, 8.387, 24.596], [6.61, 5.946, 14.923], [9.232, 1.389, 23.063], [8.808, 8.165, 20.78], [2.567, 3.143, 22.588], [7.819, 6.642, 22.578], [7.736, 6.345, 20.409], [3.774, 8.589, 20.866], [2.61, 8.391, 24.545], [3.981, 8.388, 23.074], [0.226, 7.928, 17.304], [9.056, 6.599, 16.746], [5.422, 4.888, 24.596], [7.861, 8.39, 24.533], [9.333, 1.47, 20.961], [2.642, 10.386, 20.338], [1.962, 6.746, 17.216], [0.167, 8.387, 24.593], [5.093, 3.138, 22.784], [9.176, 4.881, 20.995], [6.569, 10.137, 24.165], [9.232, 8.388, 23.063], [8.097, 5.03, 16.025], [8.174, 10.478, 15.459], [5.971, 7.146, 19.899], [5.093, 6.637, 22.782], [3.98, 4.888, 23.075], [2.567, 10.144, 22.589], [3.962, 4.892, 20.856], [5.426, 7.121, 16.054], [1.765, 2.484, 16.632], [4.662, 9.709, 15.667], [5.89, 8.384, 14.034], [6.684, 4.518, 20.303], [5.621, 4.314, 15.689], [0.206, 9.888, 15.296], [7.98, 8.281, 17.522], [1.214, 3.205, 15.055], [1.266, 4.313, 20.281], [6.503, 9.897, 20.144], [7.6, 2.381, 16.675], [2.164, 3.847, 17.642], [3.353, 1.646, 16.362], [4.213, 8.037, 15.1], [1.442, 4.949, 14.778], [0.405, 5.882, 15.9], [3.605, 7.165, 13.661], [4.282, 0.263, 17.086], [0.568, 1.334, 17.125]]}, "structure_after_r2SCAN": {"cell_angstrom": [10.5, 10.5, 30.0], "elements": "O O O O O O Si O Si Si Si O O O O O Si Si Si O O O O O O Si Si Si O O O Si O O O O Si O O O O Si O O O O Si Si O O Si Si O O Si O O O O O Si Si Si Si O O O Si O O O Si O O Hf O O Hf O Hf O O O Hf O Hf O O O O Hf O Hf Hf Hf Hf O O O O O O Hf O O O Hf O Hf O O O O Hf O O Hf Hf O O O Hf O O Hf O Hf O O O Hf Hf O O O Hf Hf O O O O Hf O O O Ge O O O O Ra O O Ra Ra Ra O O Ge Ge O O Ge O", "tags": "10111001101101000101001001100010000101111001000010001111001111100101010121112212222122111221211121121122211112112222121221122112211122122111222111111111111111111111", "positions_angstrom": [[7.657, 2.604, 9.985], [5.072, 6.774, 6.701], [5.88, 5.758, 9.829], [7.986, 4.396, 11.88], [1.574, 5.558, 12.989], [7.881, 7.636, 6.364], [1.552, 8.604, 6.707], [5.854, 8.262, 11.07], [4.343, 5.263, 9.94], [4.148, 9.952, 6.539], [8.376, 0.224, 11.861], [3.748, 6.226, 11.11], [2.979, 3.093, 6.608], [3.546, 1.988, 12.549], [3.766, 5.393, 8.431], [9.77, 1.144, 8.796], [4.413, 2.364, 6.84], [5.858, 9.065, 12.492], [8.202, 1.289, 9.2], [4.2, 3.75, 10.526], [1.189, 4.68, 8.19], [5.832, 3.13, 6.532], [1.904, 10.498, 12.383], [2.469, 7.542, 7.571], [9.342, 5.638, 5.643], [0.826, 6.522, 11.922], [3.434, 0.466, 12.058], [9.357, 4.074, 6.09], [6.7, 7.83, 8.556], [0.802, 9.751, 7.57], [1.089, 6.372, 10.292], [0.252, 5.694, 9.051], [4.373, 0.968, 5.992], [9.897, 6.681, 8.051], [2.63, 5.498, 6.108], [8.031, 6.869, 10.606], [3.447, 0.871, 8.993], [8.433, 1.794, 12.281], [0.71, 9.789, 10.108], [5.982, 2.758, 12.133], [1.039, 8.103, 12.222], [7.42, 2.819, 6.812], [1.883, 1.278, 8.81], [3.954, 4.459, 13.029], [0.444, 3.66, 6.002], [4.423, 2.023, 8.428], [1.805, 4.212, 6.733], [0.62, 0.262, 8.809], [7.141, 10.037, 12.574], [3.784, 10.035, 8.132], [9.432, 7.019, 6.511], [6.34, 7.835, 6.978], [4.499, 9.948, 12.676], [9.622, 4.865, 9.89], [6.57, 7.211, 10.046], [9.786, 6.15, 12.225], [8.34, 2.939, 5.404], [7.462, 1.465, 7.745], [5.954, 5.941, 12.747], [3.754, 0.472, 10.491], [4.433, 3.252, 12.08], [8.801, 5.548, 11.109], [4.346, 6.019, 12.64], [3.541, 6.37, 7.156], [8.438, 3.956, 7.488], [8.028, 0.064, 10.252], [2.795, 9.296, 5.834], [7.479, 2.908, 11.57], [5.598, 9.187, 6.414], [9.804, 10.068, 12.28], [0.24, 7.899, 5.967], [0.743, 9.588, 11.691], [8.077, 3.344, 22.299], [1.91, 1.792, 19.711], [4.164, 6.957, 19.776], [2.818, 8.278, 15.831], [8.076, 10.345, 22.299], [4.238, 1.59, 22.796], [4.09, 6.415, 17.818], [1.573, 6.839, 23.891], [8.121, 1.592, 24.256], [10.605, 6.841, 22.497], [10.604, 3.341, 22.499], [8.5, 3.312, 20.176], [2.868, 5.09, 24.267], [1.573, 3.339, 23.892], [3.064, 5.612, 15.448], [9.333, 10.462, 18.293], [1.079, 9.835, 19.505], [8.12, 5.091, 24.254], [6.828, 3.338, 23.886], [2.061, 6.999, 19.046], [9.49, 5.09, 22.783], [5.367, 3.339, 19.961], [4.562, 4.839, 16.666], [10.042, 8.714, 18.815], [0.427, 1.589, 24.312], [5.231, 3.585, 18.037], [9.192, 6.552, 18.529], [5.681, 1.588, 24.317], [6.963, 2.202, 19.585], [8.251, 7.618, 14.914], [1.574, 10.338, 23.892], [0.426, 5.091, 24.313], [2.827, 6.843, 22.31], [9.681, 3.108, 18.562], [10.628, 1.323, 18.967], [3.793, 10.278, 18.293], [7.233, 9.32, 15.769], [10.603, 10.339, 22.5], [6.289, 0.412, 17.096], [4.403, 1.572, 20.626], [5.351, 10.339, 22.504], [6.827, 6.838, 23.885], [2.868, 1.593, 24.268], [5.68, 8.588, 24.317], [6.848, 6.028, 14.582], [9.491, 1.59, 22.784], [9.025, 8.364, 20.507], [2.826, 3.344, 22.308], [8.078, 6.843, 22.298], [7.945, 6.541, 20.16], [4.021, 8.785, 20.624], [2.868, 8.592, 24.265], [4.24, 8.589, 22.794], [0.39, 8.07, 17.008], [9.218, 6.765, 16.52], [5.68, 5.089, 24.316], [8.12, 8.591, 24.253], [9.559, 1.641, 20.692], [2.909, 10.592, 20.103], [2.098, 6.872, 17.051], [0.426, 8.588, 24.314], [5.352, 3.339, 22.504], [9.418, 5.089, 20.725], [6.828, 10.338, 23.886], [9.491, 8.589, 22.783], [8.28, 5.193, 15.774], [8.428, 10.651, 15.199], [6.163, 7.298, 19.634], [5.352, 6.838, 22.502], [4.238, 5.089, 22.795], [2.826, 10.345, 22.309], [4.209, 5.079, 20.568], [5.477, 6.853, 15.793], [2.182, 2.568, 16.431], [4.96, 9.604, 15.559], [6.018, 8.275, 13.89], [6.932, 4.712, 20.123], [5.879, 4.353, 15.267], [0.472, 10.072, 15.205], [8.145, 8.453, 17.289], [1.566, 3.244, 14.854], [1.495, 4.467, 20.078], [6.726, 10.094, 19.872], [7.768, 2.589, 16.548], [2.658, 3.95, 17.362], [3.611, 1.559, 16.012], [4.358, 7.999, 14.971], [1.628, 4.986, 14.666], [0.575, 5.863, 15.802], [3.713, 7.256, 13.468], [4.559, 0.301, 16.845], [0.926, 1.505, 16.962]]}, "run_times": ["melt and quench of 2 cells with the learned potential PET-MAD, 64 runs (164 atoms): 2,034 to 4,594 s each on 4 vCPUs (AMD EPYC, Intel Xeon).", "r²SCAN relaxation, 128 runs (164 atoms): 271 to 3,019 s each on 16 vCPUs (AMD EPYC, Intel Xeon).", "HSE06 single point, 4 runs (164 atoms): 438 to 837 s each on 16 vCPUs (AMD EPYC, Intel Xeon)."]}